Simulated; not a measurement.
{"formula": "CdP2", "space_group": "P4_32_12", "property": "phonon spectrum", "method": {"name": "harmonic phonons by finite displacements in r²SCAN", "program": "The DFT code for the forces and phonopy 4.13 for the interpolation, with our own scripts for the force constants and sums", "known_error": "In our tests of r²SCAN on insulators without moments, the highest optical frequency at Γ, without any longitudinal shift, was typically 1.3% from the measured one (91 crystals) and the entropy at 298 K 1.2% (62), with nine in ten within about 6 and 4%, but one soft polar mode was 30% too low."}, "notes": ["The force constants are from frozen waves at 6 distinct wavevectors, on a superlattice that is at least 10 Å across.", "The LO–TO splitting is from Born charges and ε∞ found by perturbation theory with r²SCAN.", "The optical frequencies at Γ are without the shift of the longitudinal modes.", "The sums over the modes are given whether or not the crystal survives to each temperature, and leave out anharmonicity and thermal expansion.", "An instability between the calculated wavevectors could be missed, as could a weak one to a uniform strain.", "The Debye temperature is that of a Debye spectrum with the same mean frequency, and can lie far from the usual one, which rests on the sound waves.", "The dispersion's lines are in the reciprocal axes of the conventional cell, and run from Γ up to the wave that doubles the primitive cell. A point with * is interpolated, which is least sure for the lowest branches, and can make a real mode imaginary. At ζ = 0 the longitudinal modes have their shift for that direction.", "The remaining notes are on the crystal's structure and ground state.", "The gap in r²SCAN is typically 20 to 30% too narrow, by our tests."], "values": {"has_imaginary_modes": false, "highest_frequency_cm-1": 468, "optical_frequencies_at_gamma_cm-1": [40, 40, 42, 43, 58, 58, 71, 71, 73, 74, 76, 76, 80, 81, 85, 86, 86, 90, 92, 92, 103, 117, 117, 125, 134, 173, 180, 180, 183, 202, 202, 211, 211, 237, 242, 242, 246, 291, 294, 294, 296, 303, 304, 306, 306, 309, 309, 310, 312, 322, 325, 325, 325, 407, 407, 407, 408, 439, 440, 440, 441, 454, 454, 454, 455, 458, 464, 464, 467], "highest_longitudinal_frequency_at_gamma_cm-1": 468, "frequencies_at_zone_boundary_cm-1": {"Z": [22, 22, 22, 22, 42, 42, 53, 53, 54, 54, 74, 74, 74, 74, 79, 79, 82, 82, 86, 86, 89, 89, 108, 108, 117, 117, 125, 125, 177, 177, 182, 182, 205, 205, 216, 216, 239, 239, 245, 245, 292, 292, 295, 295, 304, 304, 307, 307, 309, 309, 310, 310, 323, 323, 325, 325, 407, 407, 408, 408, 440, 440, 441, 441, 454, 454, 454, 454, 460, 460, 467, 467], "M": [48, 48, 59, 59, 67, 67, 67, 67, 74, 74, 75, 75, 85, 85, 85, 85, 87, 87, 89, 89, 96, 96, 97, 97, 150, 150, 154, 154, 161, 161, 164, 164, 230, 230, 232, 232, 244, 244, 245, 245, 275, 275, 276, 276, 284, 284, 284, 284, 330, 330, 330, 330, 331, 331, 331, 331, 417, 417, 418, 418, 422, 422, 422, 422, 460, 460, 462, 462, 462, 462, 464, 464], "X": [53, 53, 57, 57, 58, 58, 66, 66, 72, 72, 77, 77, 80, 80, 82, 82, 87, 87, 94, 94, 96, 96, 121, 121, 126, 126, 163, 163, 164, 164, 179, 179, 220, 220, 232, 232, 233, 233, 246, 246, 276, 276, 278, 278, 290, 290, 301, 301, 308, 308, 323, 323, 327, 327, 328, 328, 407, 407, 415, 415, 415, 415, 433, 433, 457, 457, 461, 461, 463, 463, 464, 464], "R": [53, 53, 57, 57, 59, 59, 66, 66, 73, 73, 76, 76, 78, 78, 85, 85, 85, 85, 93, 93, 97, 97, 121, 121, 126, 126, 163, 163, 164, 164, 179, 179, 220, 220, 232, 232, 233, 233, 246, 246, 277, 277, 278, 278, 290, 290, 301, 301, 308, 308, 323, 323, 328, 328, 328, 328, 407, 407, 415, 415, 415, 415, 433, 433, 457, 457, 461, 461, 464, 464, 464, 464], "A": [54, 54, 54, 54, 67, 67, 67, 67, 74, 74, 74, 74, 85, 85, 85, 85, 88, 88, 88, 88, 96, 96, 96, 96, 152, 152, 152, 152, 163, 163, 163, 163, 231, 231, 231, 231, 244, 244, 244, 244, 275, 275, 275, 275, 284, 284, 284, 284, 330, 330, 330, 330, 331, 331, 331, 331, 418, 418, 418, 418, 422, 422, 422, 422, 461, 461, 461, 461, 463, 463, 463, 463]}, "dispersion_cm-1": {"(ζ, 0, 0)": {"ζ = 0": [0, 0, 0, 40, 40, 42, 43, 58, 58, 71, 71, 73, 74, 76, 76, 80, 81, 85, 86, 86, 90, 92, 92, 103, 117, 119, 125, 134, 173, 180, 183, 188, 202, 202, 211, 212, 237, 242, 246, 246, 291, 294, 294, 296, 303, 304, 306, 306, 309, 309, 310, 312, 322, 325, 325, 327, 407, 407, 408, 408, 439, 440, 441, 441, 454, 454, 454, 455, 458, 464, 464, 467], "ζ = 1/4*": [38, 42, 47, 48, 51, 56, 61, 67, 68, 68, 71, 75, 76, 79, 80, 81, 82, 86, 88, 90, 90, 98, 108, 116, 117, 122, 135, 140, 174, 179, 184, 185, 208, 210, 213, 214, 241, 244, 248, 249, 275, 276, 290, 293, 294, 295, 302, 303, 311, 311, 318, 318, 322, 325, 328, 329, 407, 407, 409, 409, 429, 429, 436, 436, 455, 456, 457, 458, 460, 462, 466, 468], "ζ = 1/2": [53, 53, 57, 57, 58, 58, 66, 66, 72, 72, 77, 77, 80, 80, 82, 82, 87, 87, 94, 94, 96, 96, 121, 121, 126, 126, 163, 163, 164, 164, 179, 179, 220, 220, 232, 232, 233, 233, 246, 246, 276, 276, 278, 278, 290, 290, 301, 301, 308, 308, 323, 323, 327, 327, 328, 328, 407, 407, 415, 415, 415, 415, 433, 433, 457, 457, 461, 461, 463, 463, 464, 464]}, "(ζ, ζ, 0)": {"ζ = 0": [0, 0, 0, 40, 40, 42, 43, 58, 58, 71, 71, 73, 74, 76, 76, 80, 81, 85, 86, 86, 90, 92, 92, 103, 117, 119, 125, 134, 173, 180, 183, 188, 202, 202, 211, 212, 237, 242, 246, 246, 291, 294, 294, 296, 303, 304, 306, 306, 309, 309, 310, 312, 322, 325, 325, 327, 407, 407, 408, 408, 439, 440, 441, 441, 454, 454, 454, 455, 458, 464, 464, 467], "ζ = 1/4*": [46, 47, 51, 55, 56, 58, 60, 65, 65, 73, 75, 78, 80, 80, 84, 85, 87, 88, 88, 92, 92, 103, 105, 110, 127, 131, 139, 145, 171, 175, 178, 182, 211, 218, 218, 225, 246, 247, 251, 251, 267, 271, 275, 280, 294, 295, 296, 297, 321, 321, 322, 324, 325, 327, 328, 329, 409, 409, 410, 411, 427, 429, 430, 431, 457, 457, 458, 458, 462, 464, 464, 467], "ζ = 1/2": [48, 48, 59, 59, 67, 67, 67, 67, 74, 74, 75, 75, 85, 85, 85, 85, 87, 87, 89, 89, 96, 96, 97, 97, 150, 150, 154, 154, 161, 161, 164, 164, 230, 230, 232, 232, 244, 244, 245, 245, 275, 275, 276, 276, 284, 284, 284, 284, 330, 330, 330, 330, 331, 331, 331, 331, 417, 417, 418, 418, 422, 422, 422, 422, 460, 460, 462, 462, 462, 462, 464, 464]}, "(0, 0, ζ)": {"ζ = 0": [0, 0, 0, 40, 40, 42, 43, 58, 58, 71, 71, 73, 74, 76, 76, 80, 82, 85, 86, 86, 90, 92, 92, 103, 117, 117, 125, 134, 173, 180, 180, 183, 202, 211, 211, 218, 237, 242, 242, 246, 291, 294, 294, 296, 303, 306, 306, 307, 309, 309, 310, 312, 322, 325, 325, 325, 407, 407, 407, 408, 439, 440, 440, 442, 454, 454, 454, 455, 458, 464, 464, 468], "ζ = 1/4*": [11, 11, 21, 32, 33, 48, 49, 57, 57, 60, 73, 74, 74, 75, 78, 80, 82, 84, 85, 86, 88, 89, 105, 105, 112, 121, 123, 131, 175, 178, 181, 183, 203, 208, 214, 217, 238, 240, 244, 246, 291, 292, 295, 296, 303, 304, 307, 307, 309, 309, 309, 311, 322, 324, 325, 325, 407, 407, 408, 408, 439, 440, 441, 442, 454, 454, 454, 455, 458, 462, 465, 468], "ζ = 1/2": [22, 22, 22, 22, 42, 42, 53, 53, 54, 54, 74, 74, 74, 74, 79, 79, 82, 82, 86, 86, 89, 89, 108, 108, 117, 117, 125, 125, 177, 177, 182, 182, 205, 205, 216, 216, 239, 239, 245, 245, 292, 292, 295, 295, 304, 304, 307, 307, 309, 309, 310, 310, 323, 323, 325, 325, 407, 407, 408, 408, 440, 440, 441, 441, 454, 454, 454, 454, 460, 460, 467, 467]}}, "density_of_states": {"bin_width_cm-1": 25, "percent_of_modes": [0, 2, 12, 16, 4, 3, 4, 3, 4, 6, 3, 7, 7, 6, 0, 0, 7, 4, 11]}, "mean_frequency_cm-1": 234, "mean_frequency_by_element_cm-1": {"Cd": 100, "P": 301}, "debye_temperature_of_the_mean_frequency_K": 449, "widest_gap_cm-1": 76, "branch_groups": [{"branches": 32, "range_cm-1": [0, 188], "kinetic_energy_percent": {"Cd": 68, "P": 32}}, {"branches": 8, "range_cm-1": [202, 252], "kinetic_energy_percent": {"P": 87, "Cd": 13}}, {"branches": 16, "range_cm-1": [263, 331], "kinetic_energy_percent": {"P": 94}}, {"branches": 8, "range_cm-1": [407, 442], "kinetic_energy_percent": {"P": 99}}, {"branches": 8, "range_cm-1": [454, 468], "kinetic_energy_percent": {"P": 100}}], "zero_point_energy_meV_per_atom": 43.5, "vibrational_free_energy_meV_per_atom": {"50 K": 43, "100 K": 39, "200 K": 23, "298 K": -3, "600 K": -124, "1000 K": -341}, "vibrational_entropy_J_per_K_mol_atoms": {"50 K": 3.9, "100 K": 10.3, "200 K": 21.3, "298 K": 29.5, "600 K": 45.7, "1000 K": 58.2}, "isochoric_heat_capacity_J_per_K_mol_atoms": {"50 K": 6.6, "100 K": 12.3, "200 K": 19.1, "298 K": 21.9, "600 K": 24.1, "1000 K": 24.6}, "isochoric_specific_heat_at_298_K_J_per_g_K": 0.376, "mean_on_site_force_constant_N_per_m": {"Cd": 91, "P": 192}, "rms_displacement_along_one_axis_at_298_K_Å": {"Cd": 0.11, "P": 0.093}, "rms_displacement_along_one_axis_at_0_K_Å": {"Cd": 0.044, "P": 0.05}, "rms_displacement_by_axis_at_298_K_Å": {"Cd": {"c": 0.106, "perpendicular to c": 0.112}, "P": {"c": 0.095, "perpendicular to c": 0.092}}}, "measured": ["Measured: heat capacity 68.19 J/(mol K) (300 K).", "Measured: heat capacity 68.19 J/(mol K), or 22.73 J/(K·mol of atoms) (300 K).", "Measured: highest zone-centre phonon 465.7 cm⁻¹ (single crystal, infrared reflectance)."], "structure": {"cell": {"a": 5.317, "c": 19.838}, "sites": [["Cd", "8b", 0.1264, 0.3477, 0.2016], ["P", "8b", 0.0202, 0.0231, 0.626], ["P", "8b", 0.1925, 0.7147, 0.4348]], "relaxed_in": "r²SCAN", "starting_structure": "a calculated one from the Materials Project"}, "ground_state": {"method": "r²SCAN", "program": "dft", "energy_above_hull_meV_per_atom": 0, "magnetic_order": "none"}, "notes_on_the_results": {"notes": ["The zone's boundary is listed only where a wave doubles the cell. The softest mode there has 66% of its kinetic energy on Cd and 34% on P, and moves the atoms mostly perpendicular to c."]}, "run_times": {"this_property": ["r²SCAN single point (24 atoms, 64 k-points): 57 s on 4 vCPUs (AMD EPYC).", "r²SCAN single point, 83 runs: from 16 s (24 atoms, 64 k-points) to 2.0 min (48 atoms, 32 k-points) on 16 vCPUs, summing to 81 min.", "r²SCAN DFPT permittivity and Born charges with their ground state (24 atoms, 32 k-points, further k-points of its own for the field's response): 54 s on 16 vCPUs (AMD EPYC).", "phonopy, phonon spectrum and thermal properties from given force constants (24 atoms): 3 s on 4 vCPUs (AMD EPYC).", "phonopy, phonon density of states from given force constants (24 atoms): 2 s on 4 vCPUs (AMD EPYC).", "phonopy, phonon dispersion from given force constants (24 atoms): 2 s on 4 vCPUs (AMD EPYC).", "Together these used 22 vCPU-hours."]}}